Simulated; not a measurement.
{"formula": "LaNi2GaSb", "space_group": "P4/nmm", "property": "relaxed structure and formation energy", "method": {"name": "r²SCAN", "program": "dft", "known_error": "On compounds other than oxides and halides in our tests, it missed measured formation enthalpies by 0.06 eV per atom and volumes by 1.6% on average. Its competing phases and elements may have used any of our builds. Put on one zero, their energies agreed within 0.13 meV per atom in nine of ten, but about one magnetic run in fifty ended in another state."}, "notes": ["A learned potential took the relaxation's first steps, and DFT finished it. No distortion of lower symmetry was looked for, except any that an order of spins or orbitals brings, so the crystal may be unstable against one.", "The values with spin–orbit coupling rest on a further run, with no atom moved. All the others leave it out.", "The hull is built from a list of measured and predicted phases of these elements, in the same method. Most of those were relaxed by a learned potential and then loosely by DFT, which in a few left the potential's cell as it was.", "In our tests the cohesive energies of 22 transition metals missed by 0.4 eV per atom on average, and a compound carries its elements' errors in proportion.", "The states at the Fermi level are averaged over about 0.1 eV.", "A label such as Ni1 counts that element's sites, in the structure's order.", "Our list of phases has no other structure of this formula, so none was compared."], "structure": {"origin_choice": 2, "cell": {"a": 4.334, "c": 9.961}, "sites": [["La", "2c", 0.25, 0.25, 0.2538], ["Ni", "2a", 0.75, 0.25, 0], ["Ni", "2c", 0.25, 0.25, 0.6128], ["Ga", "2b", 0.75, 0.25, 0.5], ["Sb", "2c", 0.25, 0.25, 0.8654]], "relaxed_in": "r²SCAN", "before_relaxation": {"source": "a calculated one from the Open Quantum Materials Database", "space_group": "P4/nmm", "origin_choice": 2, "cell": {"a": 4.368, "c": 9.974}, "sites": [["La", "2c", 0.25, 0.25, 0.253], ["Ni", "2a", 0.75, 0.25, 0], ["Ni", "2c", 0.25, 0.25, 0.6127], ["Ga", "2b", 0.75, 0.25, 0.5], ["Sb", "2c", 0.25, 0.25, 0.8644]]}}, "values": {"formation_energy_eV_per_atom": -0.713, "energy_above_hull_meV_per_atom": 100, "cohesive_energy_eV_per_atom": 4.44, "band_gap_eV": 0.0, "states_at_fermi_level_per_eV_per_atom": 0.54, "unenhanced_sommerfeld_coefficient_mJ_per_K2_per_mol_of_atoms": 1.26, "density_g_per_cm3": 7.95, "volume_Å3_per_atom": 18.71, "magnetic_order": "none", "formation_energy_with_spin_orbit_eV_per_atom": -0.712, "band_gap_with_spin_orbit_eV": 0.0, "states_at_fermi_level_with_spin_orbit_per_eV_per_atom": 0.54, "dimensions_of_bonding": 3, "is_polar": false, "nearest_neighbours_Å": {"Ni–Ga": 2.44, "Ni–Sb": 2.52, "La–Ga": 3.27}, "neighbours": {"La": "4 Ga at 3.27 Å, 4 Sb at 3.29 Å and 8 Ni (4 at 3.33 and 4 at 3.34 Å) [1 more Sb at 3.87 Å]", "Ni1": "4 Sb at 2.55 Å, 4 Ni at 3.06 Å and 4 La at 3.33 Å", "Ni2": "4 Ga at 2.44 Å, 1 Sb at 2.52 Å and 4 La at 3.34 Å", "Ga": "4 Ni at 2.44 Å, 4 Ga at 3.06 Å and 4 La at 3.27 Å", "Sb": "5 Ni (1 at 2.52 and 4 at 2.55 Å) and 4 La at 3.29 Å [1 more La at 3.87 Å]"}, "lowest_mixture_of_other_formulas": [{"formula": "Ni2Ga", "space_group": "Pmma", "share_of_atoms": 0.6, "formation_energy_eV_per_atom": -0.333, "structure_is_by_analogy": true}, {"formula": "LaSb", "space_group": "Fm-3m", "share_of_atoms": 0.4, "formation_energy_eV_per_atom": -1.534, "structure_is_from": "the Materials Project"}], "energy_above_that_mixture_meV_per_atom": 100}, "notes_on_the_results": {"notes": ["The formation energy is relative to double hcp La, ferromagnetic fcc Ni, α-Ga and rhombohedral Sb.", "No lower state came from starting with parallel or opposed spins."]}, "run_times": {"relaxation_and_ground_state": ["The learned potential PET-OMat, first guess at the structure, which DFT may not use (10 atoms): 12 s on 4 vCPUs (AMD EPYC).", "r²SCAN single point, 10 runs (10 atoms): from 15 s (192 k-points, light settings) to 61 s (192 k-points, spin-polarised, light settings) on 4 vCPUs (Intel Xeon), summing to 4.6 min.", "r²SCAN single point, 3 runs (20 atoms, spin-polarised, light settings): from 10 s to 29 s (both of those: 98 k-points) on 16 vCPUs, summing to 66 s.", "r²SCAN relaxation (10 atoms, 196 k-points, 5 steps): 32 s on 4 vCPUs (Intel Xeon).", "r²SCAN single point with band energies (10 atoms, 256 k-points, bands at 126 k-points): 8 s on 16 vCPUs (AMD EPYC).", "r²SCAN single point with density of states (10 atoms, 147 k-points, 1,176-point k-mesh for the density of states): 34 s on 4 vCPUs (Intel Xeon).", "r²SCAN+SOC single point with density of states (10 atoms, 147 k-points, 1,176-point k-mesh for the density of states): 23 s on 16 vCPUs (AMD EPYC).", "Together these used 49 vCPU-minutes."]}}